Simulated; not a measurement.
{"formula": "AgSeBr4", "space_group": "C2/c", "property": "band gap", "method": {"name": "HSE06, without phonons or spin–orbit coupling", "program": "dft", "known_error": "We have no test on such magnets, and in our tests on 44 magnetic insulators of 3d metals HSE06 missed the measured gap by 0.7 eV on average."}, "notes": ["Whether the gap is direct is judged in the zone of the magnetic cell, which is twice as large as the crystal's primitive cell and folds its bands.", "The remaining notes are on the crystal's structure and ground state.", "Without a U, r²SCAN+rVV10 can turn an insulating oxide or halide with moments into a metal.", "r²SCAN+rVV10 can give a metal moments that are too large, or that the real one lacks, and can choose the wrong order."], "caution": "The crystal's structure or ground state is in some doubt; see the notes after the results.", "values": {"band_gap_eV": 0.52, "gap_type": "indirect", "least_direct_gap_eV": 0.7, "sizes_of_the_largest_moments_within_atomic_spheres_μB": {"Se": 0.34}}, "structure": {"cell": {"a": 7.818, "b": 14.643, "c": 7.032, "beta": 121.44}, "sites": [["Ag", "4e", 0, 0.183, 0.25], ["Se", "4e", 0, 0.6733, 0.25], ["Br", "8f", 0.2121, 0.1892, 0.7137], ["Br", "8f", 0.2238, 0.4434, 0.7445]], "relaxed_in": "r²SCAN+rVV10", "starting_structure": "a calculated one from the Alexandria database"}, "ground_state": {"method": "r²SCAN+rVV10", "program": "dft", "energy_above_hull_meV_per_atom": 54, "band_gap_eV": 0.0, "magnetic_order": "antiferromagnetic", "kind_of_order_is_decided_in_this_method": false}, "notes_on_the_results": {"notes": ["The structure was relaxed as a metal's, since r²SCAN+rVV10 leaves it no gap.", "The remaining notes are on the crystal's structure and ground state.", "The magnetic order is undecided, since the lowest states are too close to rank with confidence."]}, "run_times": {"this_property": ["HSE06 single point with band energies, 4 runs (24 atoms, 18 k-points, spin-polarised): from 1.8 min (bands at 10 k-points) to 2.1 min (bands at 15 k-points) on 32 vCPUs (Intel Xeon), summing to 7.9 min.", "PBEsol+U single point (24 atoms, 4 k-points, spin-polarised): 17 s on 4 vCPUs (Intel Xeon).", "HSE06 single point (24 atoms, 18 k-points, spin-polarised): 98 s on 32 vCPUs (Intel Xeon).", "Together these used 5.1 vCPU-hours."]}}